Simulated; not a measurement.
{"material": "amorphous Dy₂Si₂O₇ on GaN", "family": "amorphous insulators on GaN and silicon carbide", "design": {"channel": "GaN", "host": "Dy", "guest": "Si", "share": 0.5, "nitrogen": 0}, "what": "one cell of amorphous Dy₂Si₂O₇", "formula": "Dy20O70Si20", "method": "Quenched from the melt with the learned potential PET-MAD, which also gave the vibrations, and relaxed with its cell in r²SCAN (our DFT code). The gap with vibrations is from one snapshot, so its difference from the gap at rest is noisy. A gap is at Γ. It passes over one filled level for every 20 anions, and up to as many empty ones that are spread over fewer than ten atoms. The optical permittivity is from r²SCAN in VASP.", "check_against_measurements": {"summary": "Barriers for holes were compared with 18 photoemission values from three groups, mostly of simple oxides on GaN. A change of insulator within one group's values was 0.63 eV off, against 1.03 eV for predicting no change, but among the metal oxides alone it was hardly better than predicting no change. Barriers for electrons failed the same check (1.6 eV off, no better than no change), and oxynitrides, the interface's own dipole and the other properties are unchecked.", "properties": {"barrier for holes": {"bar": "missed, with an error in a change of 0.63 eV, where 0.5 was allowed and predicting no change gives 1.03", "least_change_taken_as_resolved": "0.65 eV"}}, "failed": {"barrier for electrons": "an error in a change of 1.63 eV, against a bar of 0.50 and 1.60 for predicting no change"}}, "known_limit": "Against 12 measured cases on GaN and SiC, ten of this method's conduction edges were within about 0.8 eV, as often high as low. MgO's was about 3 eV too low, and that of an oxide of Al and Ti 1.5 eV too high. So a change in the barrier for electrons between insulators was no better than predicting none. Where our DFT code holds a lanthanide's 4f shell in the core, it uses pslibrary's PAW files with an added f projector. That projector was set by agreement with VASP, so a repeat in VASP isn't wholly independent.", "caveats": ["The learned potential treated Dy as Y. DFT has Dy with its 4f shell in the core, so the edges leave out any 4f levels.", "By our own rule, a cell is partly crystallised if its cations' strongest Bragg peak is over half a perfect crystal's. Glassy ones have 0.15 to 0.4 of it, and some lie between.", "The hybrid's gaps of these glasses can miss those of real films by about 2 eV either way. Silica's is 9.9 eV against a measured 8.9 (Afanas'ev and Stesmans, 2000), and MgO's barriers on GaN are 2.3 eV for holes and 0.1 for electrons, against a measured 1.2 and 2.8 (Supardan and colleagues, 2019)."], "quench_ps": 13.8, "partly_crystallised": false, "density_g_cm3": 5.418, "optical_permittivity_zz": 2.99, "gap_ev": {"r2scan": 4.623, "hse06": 5.701, "dielectric_dependent_pbe0": 7.258, "dielectric_dependent_pbe0_with_vibrations": 7.083}, "cations": {"Dy": {"anions_around": 6.8, "median_bond_angstrom": 2.311}, "Si": {"anions_around": 4.0, "median_bond_angstrom": 1.633}}, "largest_force_left_ev_angstrom": 0.033, "structure_from_learned_potential": {"lattice_angstrom": [[11.496, 0.0, 0.0], [0.0, 11.496, 0.0], [0.0, 0.0, 11.496]], "sites_fractional": [["Si", 0.7694, 0.5391, 0.3812], ["O", 0.5865, 0.7015, 0.0112], ["O", 0.8535, 0.6002, 0.2828], ["Si", 0.5975, 0.7105, 0.4736], ["Dy", 0.1801, 0.7983, 0.4549], ["Si", 0.1848, 0.5123, 0.825], ["O", 0.8299, 0.9854, 0.5603], ["Dy", 0.9087, 0.8678, 0.9527], ["Dy", 0.0142, 0.6723, 0.6906], ["O", 0.8595, 0.3283, 0.2342], ["Dy", 0.6323, 0.263, 0.9527], ["O", 0.1339, 0.9911, 0.8447], ["O", 0.0161, 0.6871, 0.4907], ["Dy", 0.1393, 0.07, 0.386], ["Dy", 0.358, 0.1974, 0.1038], ["Dy", 0.3861, 0.2822, 0.809], ["O", 0.4207, 0.8468, 0.2219], ["O", 0.888, 0.3235, 0.6726], ["Dy", 0.8778, 0.8318, 0.4566], ["O", 0.468, 0.4783, 0.75], ["O", 0.2275, 0.3866, 0.7769], ["O", 0.1002, 0.1781, 0.5332], ["O", 0.4615, 0.3453, 0.971], ["Si", 0.907, 0.6047, 0.1449], ["O", 0.0466, 0.4547, 0.5667], ["O", 0.8408, 0.7928, 0.6643], ["Dy", 0.3705, 0.6745, 0.6441], ["O", 0.2938, 0.0092, 0.519], ["O", 0.9411, 0.963, 0.1038], ["O", 0.075, 0.1982, 0.7723], ["O", 0.7314, 0.8455, 0.9024], ["O", 0.0387, 0.5735, 0.1793], ["O", 0.4994, 0.9001, 0.9228], ["O", 0.4134, 0.5976, 0.1432], ["Si", 0.6072, 0.0945, 0.6867], ["Si", 0.6185, 0.0401, 0.1616], ["O", 0.2625, 0.5475, 0.9399], ["O", 0.5468, 0.1312, 0.0798], ["O", 0.3143, 0.0211, 0.1153], ["O", 0.6659, 0.4773, 0.3138], ["Dy", 0.1948, 0.3246, 0.5937], ["O", 0.754, 0.0906, 0.1589], ["O", 0.396, 0.3067, 0.6159], ["O", 0.8802, 0.7186, 0.076], ["Si", 0.1555, 0.8559, 0.8061], ["Si", 0.9357, 0.2471, 0.3189], ["O", 0.3635, 0.7817, 0.494], ["O", 0.2897, 0.1157, 0.7258], ["Si", 0.8744, 0.0249, 0.205], ["O", 0.2352, 0.3918, 0.4131], ["Dy", 0.7134, 0.0988, 0.428], ["O", 0.2569, 0.1842, 0.9299], ["O", 0.8529, 0.4908, 0.0733], ["Dy", 0.0611, 0.5377, 0.3775], ["O", 0.8803, 0.2067, 0.4389], ["O", 0.215, 0.6332, 0.3368], ["Si", 0.8, 0.9274, 0.6915], ["O", 0.046, 0.7797, 0.853], ["O", 0.272, 0.8229, 0.8808], ["O", 0.2404, 0.2005, 0.267], ["O", 0.3901, 0.9031, 0.7151], ["O", 0.3889, 0.5168, 0.5352], ["O", 0.4494, 0.7037, 0.8204], ["Dy", 0.6634, 0.5523, 0.7088], ["O", 0.5237, 0.6459, 0.3713], ["O", 0.2155, 0.8019, 0.1208], ["O", 0.6656, 0.3564, 0.1305], ["O", 0.1578, 0.8251, 0.6671], ["O", 0.57, 0.0325, 0.293], ["Dy", 0.2158, 0.6182, 0.1222], ["Si", 0.909, 0.4362, 0.5921], ["Si", 0.6165, 0.8369, 0.9761], ["Si", 0.6073, 0.3529, 0.2681], ["O", 0.4696, 0.3635, 0.2562], ["O", 0.6998, 0.4354, 0.8585], ["Dy", 0.4583, 0.5498, 0.9549], ["Si", 0.1785, 0.1235, 0.8278], ["O", 0.8258, 0.9572, 0.3183], ["Dy", 0.8875, 0.4069, 0.8543], ["O", 0.6044, 0.4349, 0.5787], ["Dy", 0.4378, 0.9288, 0.4002], ["O", 0.8595, 0.5379, 0.6805], ["O", 0.8878, 0.9958, 0.7776], ["O", 0.0435, 0.5165, 0.8463], ["Dy", 0.5483, 0.7233, 0.1974], ["Si", 0.1966, 0.3304, 0.2912], ["O", 0.6545, 0.2503, 0.3435], ["Dy", 0.9399, 0.1403, 0.6348], ["O", 0.565, 0.6857, 0.6071], ["O", 0.8535, 0.457, 0.4607], ["O", 0.4906, 0.0656, 0.603], ["O", 0.5598, 0.1689, 0.7993], ["O", 0.6977, 0.1638, 0.6083], ["O", 0.8306, 0.2841, 0.9966], ["O", 0.2342, 0.4209, 0.1929], ["Si", 0.4686, 0.4276, 0.6112], ["O", 0.9713, 0.1259, 0.2523], ["O", 0.6632, 0.9657, 0.7152], ["O", 0.0539, 0.3272, 0.3216], ["Si", 0.3594, 0.0225, 0.6412], ["Si", 0.293, 0.9, 0.1797], ["Dy", 0.3773, 0.5168, 0.3376], ["O", 0.7324, 0.651, 0.4603], ["O", 0.2019, 0.6035, 0.7176], ["O", 0.2484, 0.9281, 0.3147], ["Si", 0.406, 0.8361, 0.8413], ["O", 0.615, 0.8442, 0.4355], ["O", 0.04, 0.923, 0.4372], ["O", 0.6285, 0.904, 0.106], ["Si", 0.8073, 0.362, 0.1108]]}, "structure_after_r2scan": {"lattice_angstrom": [[11.615, -0.11, 0.012], [-0.11, 11.503, 0.026], [0.012, 0.026, 11.314]], "sites_fractional": [["Si", 0.7702, 0.5389, 0.3807], ["O", 0.5869, 0.7029, 0.0133], ["O", 0.8545, 0.6011, 0.2816], ["Si", 0.5986, 0.7065, 0.4729], ["Dy", 0.1808, 0.8017, 0.4613], ["Si", 0.1862, 0.5132, 0.8247], ["O", 0.8288, 0.9867, 0.5608], ["Dy", 0.9071, 0.8687, 0.949], ["Dy", 0.0165, 0.6698, 0.6936], ["O", 0.8591, 0.3257, 0.2342], ["Dy", 0.6316, 0.2655, 0.9478], ["O", 0.1315, 0.9903, 0.8508], ["O", 0.0176, 0.688, 0.4927], ["Dy", 0.1413, 0.0698, 0.3822], ["Dy", 0.3641, 0.2021, 0.1068], ["Dy", 0.3848, 0.2821, 0.8098], ["O", 0.4198, 0.8481, 0.2236], ["O", 0.8905, 0.32, 0.6741], ["Dy", 0.8804, 0.8323, 0.4605], ["O", 0.4704, 0.4755, 0.7485], ["O", 0.2303, 0.3888, 0.7777], ["O", 0.1015, 0.1779, 0.5288], ["O", 0.4634, 0.3457, 0.9718], ["Si", 0.9076, 0.6043, 0.142], ["O", 0.0465, 0.4534, 0.5656], ["O", 0.8399, 0.7951, 0.6683], ["Dy", 0.3749, 0.6685, 0.6437], ["O", 0.2897, 0.0053, 0.5205], ["O", 0.9384, 0.9648, 0.1013], ["O", 0.0819, 0.1958, 0.7684], ["O", 0.7294, 0.8497, 0.9001], ["O", 0.0385, 0.5774, 0.1769], ["O", 0.4984, 0.8985, 0.9239], ["O", 0.411, 0.6033, 0.1445], ["Si", 0.6035, 0.0931, 0.6843], ["Si", 0.6198, 0.0422, 0.1623], ["O", 0.2635, 0.5501, 0.9403], ["O", 0.5503, 0.1337, 0.0805], ["O", 0.3201, 0.0245, 0.1181], ["O", 0.6668, 0.4772, 0.313], ["Dy", 0.1931, 0.3252, 0.5938], ["O", 0.7553, 0.0921, 0.1639], ["O", 0.3933, 0.3036, 0.6138], ["O", 0.8792, 0.7156, 0.0688], ["Si", 0.1543, 0.856, 0.8109], ["Si", 0.9375, 0.2472, 0.3183], ["O", 0.3642, 0.7795, 0.4951], ["O", 0.292, 0.111, 0.73], ["Si", 0.874, 0.0248, 0.2055], ["O", 0.2335, 0.3937, 0.4126], ["Dy", 0.7147, 0.1, 0.4259], ["O", 0.257, 0.1859, 0.933], ["O", 0.8556, 0.4878, 0.0707], ["Dy", 0.062, 0.5408, 0.3766], ["O", 0.8809, 0.2079, 0.4405], ["O", 0.2156, 0.6357, 0.3371], ["Si", 0.7965, 0.9286, 0.6937], ["O", 0.0463, 0.7769, 0.8576], ["O", 0.2704, 0.8251, 0.8848], ["O", 0.2384, 0.2053, 0.2634], ["O", 0.3892, 0.9009, 0.7155], ["O", 0.3893, 0.5135, 0.5336], ["O", 0.4427, 0.702, 0.8249], ["Dy", 0.667, 0.5465, 0.7034], ["O", 0.5246, 0.639, 0.372], ["O", 0.2145, 0.8068, 0.1206], ["O", 0.6662, 0.3572, 0.1291], ["O", 0.1547, 0.8284, 0.6698], ["O", 0.5715, 0.0319, 0.2955], ["Dy", 0.2149, 0.6234, 0.1212], ["Si", 0.9105, 0.4336, 0.5918], ["Si", 0.6159, 0.8384, 0.9755], ["Si", 0.606, 0.3537, 0.2673], ["O", 0.4694, 0.3639, 0.2525], ["O", 0.7023, 0.4334, 0.8559], ["Dy", 0.4566, 0.5512, 0.9586], ["Si", 0.1801, 0.1219, 0.8306], ["O", 0.8272, 0.9542, 0.3197], ["Dy", 0.888, 0.4071, 0.8559], ["O", 0.6021, 0.4312, 0.5736], ["Dy", 0.4387, 0.9295, 0.4039], ["O", 0.8623, 0.5348, 0.6814], ["O", 0.8841, 0.9997, 0.7799], ["O", 0.0464, 0.5154, 0.8464], ["Dy", 0.5476, 0.7286, 0.2015], ["Si", 0.1943, 0.3337, 0.2885], ["O", 0.6505, 0.2506, 0.3433], ["Dy", 0.9439, 0.139, 0.6331], ["O", 0.5667, 0.6833, 0.6093], ["O", 0.8526, 0.4563, 0.4606], ["O", 0.4878, 0.0621, 0.5992], ["O", 0.555, 0.1667, 0.7973], ["O", 0.6935, 0.1642, 0.6055], ["O", 0.8277, 0.2811, 0.9947], ["O", 0.2341, 0.4267, 0.1908], ["Si", 0.4679, 0.4242, 0.6085], ["O", 0.9722, 0.126, 0.2524], ["O", 0.6602, 0.9657, 0.7127], ["O", 0.0534, 0.3302, 0.3178], ["Si", 0.3578, 0.0198, 0.6424], ["Si", 0.2952, 0.9022, 0.1807], ["Dy", 0.3748, 0.5174, 0.3336], ["O", 0.7325, 0.6488, 0.4623], ["O", 0.2023, 0.6051, 0.7148], ["O", 0.2504, 0.9278, 0.3176], ["Si", 0.4031, 0.8346, 0.8435], ["O", 0.6121, 0.8389, 0.4289], ["O", 0.0405, 0.9242, 0.4393], ["O", 0.6284, 0.9069, 0.1062], ["Si", 0.8063, 0.3594, 0.1101]]}, "run_times": ["r²SCAN and HSE06 on the channel's crystal in our DFT code (4 atoms): 11 s on 16 vCPUs (Intel Xeon).", "melt, quench and vibrations of the glass with PET-MAD, 6 runs (110 atoms): 1,764 to 3,794 s each on 4 vCPUs (AMD EPYC).", "r²SCAN relaxation of the glass in our DFT code, 6 runs (110 atoms): 126 to 556 s each on 16 vCPUs (AMD EPYC, Intel Xeon).", "levels of the glass in our DFT code, once with HSE06 and twice with dielectric-dependent PBE0, 6 runs (110 atoms): 210 to 660 s each on 16 vCPUs (AMD EPYC, Intel Xeon).", "melt and quench of the insulator on the channel with PET-MAD, 10 runs (287 atoms): 1,273 to 1,642 s each on 16 vCPUs (AMD EPYC, Intel Xeon).", "r²SCAN relaxation of the stack in our DFT code, 10 runs (377 atoms): 651 to 1,443 s each on 16 vCPUs (Intel Xeon)."]}